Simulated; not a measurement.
{"film": "amorphous In–Ga–Zn oxide (In:Ga:Zn = 2:3:1)", "defect": "an oxygen vacancy", "method": "Plane-wave PAW DFT in VASP 6.6.1, with the potentials In_d, Ga_d_GW, Zn, O and H, at 450 eV, in a periodic amorphous cell of about 72 metal atoms, made self-consistent at the one k-point (¼, ¼, ¼). Each run begins with a rough one in PBEsol, which in a charged cell gives a BRMIX warning, as it starts from neutral atoms. Every run is a single point at a structure that r²SCAN relaxed in our DFT code, in a cell that a learned potential had quenched. A defect's structure is a minimum from a search about one site. It needn't be the lowest there, nor its charge the stable one. The cell has one defect for about 100 O, and a uniform background cancels any charge. Its O are matched to the perfect film's by the least movement, which also names any vacant site, and a distance from the defect is from the nearest of that site and its H. r²SCAN and LAK are meta-GGAs, and HSE06 is a screened hybrid. A quadrupole coupling, as NMR sees it, is C_Q = eQV_zz/h, where V_zz is the largest principal value in size of the electric field gradient at the nucleus, with the atoms at rest and no spin. η is that tensor's asymmetry, from 0 to 1, and near 1 the sign of C_Q means little. Q is 2.85783 for ²H, −25.58 for ¹⁷O, 772 for ¹¹⁵In, 107 for ⁷¹Ga and 122 for ⁶⁷Zn, in mb (Pyykkö, Mol. Phys. 116, 1328, 2018), the last good to 8%. The cores are frozen, so their polarisation is left out. The atoms described are any H, any hydroxyl's O, the nearest metal to any H on metal and, where electrons are trapped, the nearby metal or pair of metals whose spheres gain most s electrons in r²SCAN. Beside an H, those must also match the metals that hold the electrons in our DFT code. If that leaves no O or no metal, the most changed one is added, which is that within 4 Å whose 1s level the defect moves most, up or down. In, Ga and Zn count as bonded to O within 2.65, 2.35 and 2.5 Å, and to H within 2.45, 2.2 and 2.25, and H to O within 1.3.", "film's_making": "The film is modelled by 8 cubic, periodic and stoichiometric cells of 174 atoms, with no surface and no hydrogen of their own. A learned potential cooled each from a melt, at 10 K/ps from 1,900 to 700 K, at no pressure. r²SCAN relaxed the cells to zero pressure, though a cube keeps a shear stress of about 1 GPa, and aged them: it put a vacancy (neutral, and +2) or a proton at each O, or a hydride beside each metal atom, relaxed, undid that and relaxed again, and kept any form that was over 0.04 eV lower with no O–O or metal–metal bond. A wider search can still find lower ones. A sputtered or ALD film isn't made so, and its structure may differ.", "known_errors": "Against PySCF's r²SCAN with all electrons in 11 small molecules, the gradients at In, Ga and Zn were on average 10 to 12% too small with the usual potentials, and 2 to 4% with semicore ones, which free the next s and p shells. With either they were about 4% too small at O, and 3% too large at H. In four cells of amorphous InGaZnO₄, semicore potentials raised In's by 10%, Ga's by 9% and Zn's by 4%. No value here is corrected for that. In five defects' cells with the usual potentials, a cutoff of 600 eV or four k-points moved an element's in r²SCAN by under 1% on average. No larger cell was tried, and no second code has repeated a film.", "lab_check": "Against seven measured couplings of Zn, Ga and O in crystalline oxides and hydroxides, r²SCAN's median miss was 20%, which misses our bar of 15%, LAK's 20% and HSE06's 18%. r²SCAN's were 20 to 26% too small at three Ga, 43% at the one Zn, and up to 17% too large at three O. With semicore potentials, which we tried afterwards, its median miss was 18%. We found none at In or H, or in a film.", "series": "Quadrupole couplings: oxygen vacancies in amorphous In–Ga–Zn oxide (In:Ga:Zn = 2:3:1)", "cell": {"name": "cell 2, site 117", "atoms_with_no_defect": "In24 Ga36 Zn12 O102", "side_Å": 12.98, "film's_density_g/cm³": 5.81}, "charge": "+2", "metals_about_the_vacant_site_in_the_perfect_film": "Ga2Zn", "atoms_within_4_Å_of_the_defect_or_described_below,_by_their_numbers_in_this_cell,_xyz_in_Å": "the vacant site: 0.00 0.00 0.00; Zn 68: 1.38 0.89 -0.02; O 151: 0.25 1.25 1.48; O 168: 1.18 0.00 -2.08; Ga 41: -1.12 0.25 2.15; O 92: -1.46 -1.46 1.55; Ga 55: 0.15 -1.50 -2.28; O 108: 2.70 -0.84 0.29; O 136: 0.54 -2.81 -1.10; O 140: 1.60 2.27 -1.42; O 135: -2.95 1.08 -0.94; O 105: 0.91 -0.80 3.06; O 129: -2.57 1.34 1.72; O 114: -1.44 -0.94 -2.95; Zn 62: 2.19 -1.80 1.98; Ga 28: 0.63 1.58 -3.06; Ga 29: -2.91 -0.38 -2.02; O 124: 2.98 1.53 1.42; In 0: 1.73 1.25 3.05; O 102: -1.17 2.04 -3.01; In 18: 2.66 -2.62 -1.06", "about_this_form": ["The perfect film here is a lower form of the cell, to which the search for this defect led."], "nuclei": [{"nucleus": "¹⁷O of atom 168", "is": "the most changed O within 4 Å", "neighbours_(and_how_many_O_each_metal_has)": "Ga at 1.83 Å (4 O), Ga at 1.94 Å (5 O), Zn at 2.25 Å (5 O), In at 2.38 Å (6 O)", "from_the_defect_Å": 2.39, "in_the_perfect_film": "Ga at 1.85 Å (4 O), Ga at 1.88 Å (5 O), In at 2.14 Å (5 O)", "moved_from_there_Å": 0.56, "in_the_perfect_film_in_r²SCAN": {"C_Q_MHz": 5.15, "η": 0.27}, "C_Q_MHz": {"r²SCAN": -3.12, "LAK": -2.94, "HSE06": -3.28}, "η": {"r²SCAN": 0.83, "LAK": 0.79, "HSE06": 0.83}}, {"nucleus": "⁷¹Ga of atom 55", "is": "the most changed metal within 4 Å", "neighbours": "O at 1.81, 1.81, 1.83 and 1.94 Å; nearest metal Zn at 2.79 Å", "from_the_defect_Å": 2.73, "in_the_perfect_film": "O at 1.84, 1.85, 1.85 and 1.87 Å; nearest metal Zn at 3.06 Å", "moved_from_there_Å": 0.89, "in_the_perfect_film_in_r²SCAN": {"C_Q_MHz": 9.0, "η": 0.93}, "C_Q_MHz": {"r²SCAN": 24.6, "LAK": 24.7, "HSE06": 25.7}, "η": {"r²SCAN": 0.55, "LAK": 0.54, "HSE06": 0.56}}], "other_atoms_within_4_Å": {"columns": "the atom (and its neighbours), its distance from the defect in Å, C_Q in MHz in the perfect film in r²SCAN, the same here in r²SCAN, LAK and HSE06, and η here in r²SCAN", "rows": ["Zn 68 (5 O, was 4 O) 1.64 23.7 -21.6 -21.9 -22.5 0.95", "O 151 (InGaZn, was InGa2Zn) 1.95 -3.70 4.40 4.14 4.55 0.57", "Ga 41 (4 O, was 5 O) 2.44 21.6 22.4 22.5 23.1 0.71", "O 92 (InGa2) 2.58 5.21 4.58 4.26 4.77 0.44", "O 108 (InGaZn2, was InGaZn) 2.85 4.43 -1.46 -1.34 -1.58 0.65", "O 136 (InGa2) 3.06 4.30 4.74 -4.48 4.95 0.99", "O 140 (InGa2Zn, was Ga2Zn) 3.12 3.18 3.17 2.89 3.32 0.42", "O 135 (InGa2) 3.28 4.81 4.48 4.21 4.57 0.87", "O 105 (InGaZn, was InGa2Zn) 3.30 -2.84 1.42 1.41 1.52 0.94", "O 129 (InGa2) 3.37 5.58 4.27 3.92 4.48 0.71", "O 114 (Ga2Zn) 3.41 6.58 6.43 6.06 6.61 0.53", "Zn 62 (4 O) 3.45 -22.9 22.3 22.7 22.7 0.90", "Ga 28 (5 O) 3.50 -22.1 -20.6 -20.9 -21.5 0.38", "Ga 29 (4 O) 3.57 19.0 -19.3 -19.2 -20.0 0.95", "O 124 (InGaZn2) 3.64 -3.12 -3.18 -2.98 -3.37 0.65", "In 0 (6 O) 3.72 -138 175 173 184 0.16", "O 102 (InGaZn) 3.82 4.18 3.88 3.67 4.00 0.70", "In 18 (6 O) 3.88 -193 -228 -226 -241 0.24"]}, "run_times": ["r²SCAN ground state, with core levels and field gradients, in VASP, 2 runs (173 to 174 atoms): 603 to 848 s each on 16 vCPUs (AMD EPYC, Intel Xeon).", "LAK ground state, with core levels and field gradients, in VASP (173 atoms): 557 s on 16 vCPUs (AMD EPYC).", "HSE06 ground state, with core levels and field gradients, in VASP (173 atoms): 3,493 s on 16 vCPUs (AMD EPYC)."]}